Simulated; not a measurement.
{"molecule": "GeHEt2", "what": "The cross section and rate for the ionisation of diethylhydridogermanium by electrons, with its polarisability, in the gas", "formula": "C4H11Ge", "ligands": {"Et": "ethyl"}, "about": "Each species is calculated as one molecule in vacuum, in its lowest form found. Molecules are chosen to fill series, and some have never been made.", "series": ["The ions of MHEt2, in the gas", "The ions of GeEt2X, in the gas", "The ions of GeHX2, in the gas", "The ions of GeHₙEt2, in the gas", "The ions of GeH₃₋ₙEtₙ, in the gas", "The ions of GeHEtₙ, in the gas"], "method": {"structure": "The lowest form found of the neutral, a doublet, from starts that the learned potential OrbMol-v2 proposed. It was relaxed in ωB97X-D3(BJ), in PySCF.", "cross_section": "The binary-encounter-Bethe (BEB) model of Kim and Rudd (Phys. Rev. A 50, 3954), a formula with no fitted constant, on the binding and kinetic energies of Hartree–Fock orbitals from PySCF 2.15.1. Those are in def2-TZVP. The level with the largest share (96%) of the orbital that ωB97X-D3(BJ)'s ion lacks is moved to ωB97M-V's vertical ionisation energy, as is any that lies above that, and the others keep Hartree–Fock's energies, which are often too deep. The rates depend strongly on those levels, so they're rougher than the peak. It's the total over all the ions that a collision gives, but leaves out excitation followed by autoionisation. Orbitals of like energies are listed together. Atoms beyond Ne have that basis uncontracted, and SBKJC core potentials, after Huo and Kim (Chem. Phys. Lett. 319, 576). Ionisation from those cores is left out.", "on_G₀W₀'s_levels": "The same sum, on ωB97X-D3(BJ)'s orbitals in that basis, with their binding energies from PySCF's G₀W₀ (density-fitted, by analytic continuation), and with no level moved. Each estimates a band of the photoelectron spectrum, without spin–orbit coupling, though beyond about 20 eV a real band often breaks up into satellites. Levels that DFT puts deeper than 40 eV only keep DFT's energies, and are marked so. A level's make-up is Löwdin's, in the free atoms' orbitals. Each spin has levels of its own, which only roughly stand for the ion's multiplets.", "dipole_and_polarisability": "ωB97M-V without its VV10 term, in PySCF, with all electrons in x2c-TZVPPall and diffuse functions. The polarisability is the electronic part alone, from the dipole in small static fields."}, "checks_against_measurements": ["On 13 measured peak cross sections of main-group molecules (etchants, CO2 and halides of Si, Ga, Ge and Sn), BEB on Hartree–Fock's levels is off by a mean of 1.54 Å² (20.6%), and it misses the limits that were set beforehand (20% in values, 50% in their differences, and 85% of those with the right sign). Its mean signed error is -9.8%, and its largest is 3.71 Å². Its differences between related molecules are 38% off, and 10 of the 11 that are clearly not zero have the right sign. On those 13, BEB on G₀W₀'s levels is off by 22.7%, and misses the limits too. On 7 more (alcohols, oxides of nitrogen and C2H2), which are too few to judge, the two are off by 12.5% and 20.6%, or 16.1% and 19.5% with a rough value for SiMe4.", "The rates, and the cross sections away from the peak, aren't checked.", "On 240 measured photoelectron bands up to 20 eV, of 50 small closed-shell molecules with no metal (matched in order), G₀W₀ is off by a mean of 0.24 eV (1.6%) and at most 1.0 eV, which passes the limit of 3% that was set beforehand. On 58 measured first bands of closed shells, many with heavy atoms, G₀W₀ is off by a mean of 0.15 eV (1.3%) and at most 0.5 eV, which passes the limit of 3% that was set beforehand. Radicals' aren't checked.", "On 16 measured polarisabilities (of hydrides, halides, three metallocenes and OsO4), ωB97M-V is off by a mean of 0.31 Å³ (3.6%), which passes the limit of 6% that was set beforehand, as do its trends. It had no case like this one, so this counts as unchecked."], "vertical_ionisation_energy_eV": {"ωB97M-V": 7.41, "PBE0-D3(BJ)": 7.42, "r²SCAN-D4": 7.49, "B2GP-PLYP-D3(BJ)": 7.4, "CCSD(T)": 7.47}, "Hartree–Fock_orbitals_[binding_eV,kinetic_eV,electrons]": [[8.2, 16.8, 1, "moved to the ionisation energy"], [10.5, 27.6, 1], [10.8, 27.9, 1], [11.2, 21.5, 1], [11.6, 21.1, 1], [13.4, 27.6, 4], [14.0, 30.8, 4], [15.1, 24.5, 2], [15.5, 26.0, 2], [16.3, 23.9, 2], [16.7, 22.6, 2], [17.6, 17.6, 1], [18.5, 17.0, 1], [22.7, 32.4, 3], [23.1, 30.4, 1], [27.7, 33.7, 4], [305.3, 435.9, 8]], "BEB_cross_section_Å²": {"8 eV": 0.116, "10 eV": 0.512, "12 eV": 1.09, "15 eV": 2.53, "20 eV": 5.97, "30 eV": 10.9, "50 eV": 14.6, "70 eV": 15.2, "100 eV": 14.5, "200 eV": 11.2, "500 eV": 6.41, "1000 eV": 3.84}, "its_peak": {"eV": 68, "Å²": 15.2}, "BEB_rate_coefficient_for_Maxwellian_electrons_m³_per_s": {"kT = 2 eV": {"value": 6.8e-16, "with_the_methods'_highest_and_lowest_ionisation_energies": [6.5e-16, 6.8e-16]}, "kT = 3 eV": {"value": 4.1e-15, "with_the_methods'_highest_and_lowest_ionisation_energies": [4e-15, 4.1e-15]}, "kT = 5 eV": {"value": 2.3e-14, "with_the_methods'_highest_and_lowest_ionisation_energies": [2.3e-14, 2.3e-14]}, "kT = 10 eV": {"value": 1.1e-13, "with_the_methods'_highest_and_lowest_ionisation_energies": [1.1e-13, 1.1e-13]}}, "on_G₀W₀'s_levels": {"G₀W₀_levels_[binding_eV,kinetic_eV,electrons,make-up]": [[7.7, 17.3, 1, "70% Ge 4p"], [10.0, 28.4, 1, "62% C 2p"], [10.3, 28.6, 1, "62% C 2p"], [10.7, 22.0, 1, "40% H 1s, 32% C 2p"], [11.0, 21.9, 1, "41% H 1s, 30% C 2p"], [12.7, 28.1, 4, "52% C 2p, 46% H 1s"], [13.1, 31.3, 4, "72% C 2p, 23% H 1s"], [14.2, 25.3, 2, "55% C 2p, 32% H 1s"], [14.5, 26.6, 2, "66% C 2p, 29% H 1s"], [15.2, 24.2, 2, "64% C 2p, 30% H 1s"], [15.6, 22.9, 2, "63% C 2p, 30% H 1s"], [16.3, 18.1, 1, "44% C 2p, 28% Ge 4s"], [16.8, 18.3, 1, "38% C 2p, 32% Ge 4s"], [20.4, 32.3, 4, "38% C 2s, 34% H 1s"], [24.1, 34.4, 4, "60% C 2s, 28% H 1s"], [279.4, 435.5, 8, "99% C 1s", "DFT's"]], "BEB_cross_section_Å²": {"8 eV": 0.0553, "10 eV": 0.415, "12 eV": 1.14, "15 eV": 2.98, "20 eV": 6.92, "30 eV": 12.4, "50 eV": 16.2, "70 eV": 16.7, "100 eV": 15.9, "200 eV": 12.1, "500 eV": 6.91, "1000 eV": 4.14}, "its_peak": {"eV": 66, "Å²": 16.7}, "BEB_rate_coefficient_for_Maxwellian_electrons_m³_per_s": {"kT = 2 eV": 6.8e-16, "kT = 3 eV": 4.5e-15, "kT = 5 eV": 2.6e-14, "kT = 10 eV": 1.3e-13}, "agreement": "Its first level, at 7.68 eV, is 4% above ωB97M-V's vertical ionisation energy. Its peak is 10% above that on Hartree–Fock's levels, and its rate at kT = 3 eV is 9% above theirs."}, "in_ωB97M-V": {"dipole_moment_D": 0.86, "mean_polarisability_Å³": 13.0}, "atoms_in_ωB97X-D3(BJ)_Å": "Ge 0.000 0.000 0.000; H -1.266 -0.868 -0.255; C -0.711 2.071 -1.915; C -0.407 1.879 -0.425; H -1.568 1.456 -2.234; H -0.952 3.122 -2.148; H 0.149 1.784 -2.543; H 0.450 2.499 -0.118; H -1.262 2.196 0.194; C 2.713 0.262 -1.072; C 1.477 -0.637 -1.135; H 2.478 1.294 -1.382; H 3.120 0.316 -0.049; H 3.519 -0.103 -1.730; H 1.724 -1.670 -0.842; H 1.087 -0.692 -2.167", "run_times": ["ωB97X-D3(BJ) relaxations of a neutral species, with its vibrations, and its single points in four functionals and with spin–orbit coupling, and its ions at that structure, its Hartree–Fock orbitals and its dipole in small fields, in PySCF (16 atoms): 531 s on 8 vCPUs (Intel Xeon).", "ωB97X-D3(BJ) single points of a neutral and its cation, with the neutral's Hartree–Fock orbitals and G0W0 levels, in PySCF (16 atoms): 145 s on 4 vCPUs (Intel Xeon)."]}